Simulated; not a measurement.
{"formula": "YCu3Te3", "space_group": "R-3", "property": "effective masses", "method": {"name": "r²SCAN without spin–orbit coupling or phonons, as the bare bands' conductivity masses, averaged over each edge's carriers at 300 K", "program": "The DFT code and BoltzTraP2 26.3.1", "known_error": "In our tests against HSE06 with spin–orbit coupling, r²SCAN's mean masses were 8% off for the electrons of 12 semiconductors and 13% off for the holes of nine, which were mostly too light."}, "notes": ["A carrier's mass is the harmonic mean over directions.", "The distance to the next band is the least at one k-point, among the states within 0.1 eV of the edge.", "Spin–orbit coupling on its heavy atoms can change the masses markedly.", "Spin–orbit coupling splits a degenerate valence top, and can make the holes' density-of-states mass lighter.", "Coordinates of k are in the reciprocal axes of the conventional cell.", "The remaining notes are on the crystal's structure and ground state.", "r²SCAN puts Cu's and Ag's filled d levels too high, so such a compound's gap is typically 0.6 to 1.1 eV too narrow, and can close.", "With spin–orbit coupling a gap in r²SCAN is usually too narrow, so it needn't be nearer the real one than the gap without."], "caution": "The crystal's structure or ground state is in some doubt; see the notes after the results.", "values": {"electron_mass_mₑ": 0.72, "electron_masses_by_direction_mₑ": {"in the ab plane": 0.64, "along c": 0.98}, "electron_density_of_states_mass_mₑ": 2.1, "effective_density_of_conduction_states_at_300_K_per_cm3": 7.7e+19, "conduction_bottom_at": "zone-boundary point k = (0.5, 0, 0.5)", "distance_to_the_next_conduction_band_eV": 0.14, "hole_mass_mₑ": 0.39, "hole_masses_by_direction_mₑ": {"in the ab plane": 0.33, "along c": 0.64}, "hole_density_of_states_mass_mₑ": 0.74, "effective_density_of_valence_states_at_300_K_per_cm3": 1.6e+19, "valence_top_at": "Γ", "distance_to_the_next_valence_band_eV": 0.0}, "structure": {"cell": {"a": 7.406, "c": 21.116}, "sites": [["Y", "6c", 0, 0, 0.163], ["Cu", "18f", 0.0216, 0.3706, 0.6271], ["Te", "18f", 0.0069, 0.3207, 0.4173]], "relaxed_in": "r²SCAN", "starting_structure": "a calculated one from the Materials Project"}, "ground_state": {"method": "r²SCAN", "program": "dft", "energy_above_hull_meV_per_atom": 45, "magnetic_order": "none"}, "notes_on_the_results": {"notes": ["Two bands meet at the valence top, to within 5 meV.", "The remaining notes are on the crystal's structure and ground state.", "Another structure of this formula, one built by analogy with a form of ErCu₃Te₃, in space group Pnnm, lies 30 meV per atom below the crystal."]}, "run_times": {"this_property": ["r²SCAN single point with band energies, 6 runs (14 atoms, 81 k-points): from 16 s (bands at 35 k-points) to 1.8 min (bands at 257 k-points) on 16 vCPUs (Intel Xeon), summing to 5.7 min.", "BoltzTraP2, band interpolation and Boltzmann transport (14 atoms, 6 bands, 774 irreducible k-points): 27 s on 4 vCPUs (AMD EPYC).", "Together these used 93 vCPU-minutes."]}}